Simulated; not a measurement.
{"formula": "La2Mg4RuPd", "space_group": "Amm2", "property": "Mössbauer parameters", "of": {"nucleus": "99Ru"}, "method": {"name": "r²SCAN", "program": "dft", "known_error": "In our tests its isomer shifts missed 11 measured ones by 0.06 mm/s on average, of a range of 1.9."}, "notes": ["The parameters are for atoms at rest. Velocities are for the γ ray of 89.4 keV. The coupling is eQVzz, for the excited level's tabulated quadrupole moment Q of +231 mb (Stone, IAEA, INDC(NDS)-0833, 2021).", "The isomer shift is against Ru metal, from the density at the nucleus by a straight line that is fitted to the measured shifts of 11 sites. Four of those are complex ions, which we calculated in salts of our own choice. We haven't compared this nucleus's calculated couplings with measured ones."], "caution": "The crystal's structure or ground state is in some doubt; see the notes after the results.", "values": {"sites": {"Ru": {"isomer_shift_mm_per_s": -0.29, "quadrupole_coupling_mm_per_s": 0.98, "Vzz_1e21_V_per_m2": 12.6, "asymmetry": 0.56, "Vzz_axis": "along c (towards a neighbouring La)"}}}, "structure": {"cell": {"a": 8.098, "b": 4.491, "c": 10.362}, "sites": [["La", "2a", 0, 0, 0], ["La", "2b", 0.5, 0, 0.1026], ["Mg", "4c", 0.1948, 0, 0.7012], ["Mg", "4c", 0.2992, 0, 0.3841], ["Ru", "2a", 0, 0, 0.2302], ["Pd", "2b", 0.5, 0, 0.8255]], "relaxed_in": "r²SCAN", "starting_structure": "a calculated one from the Open Quantum Materials Database"}, "ground_state": {"method": "r²SCAN", "program": "dft", "energy_above_hull_meV_per_atom": 15, "magnetic_order": "none"}, "notes_on_the_results": {"notes": ["By Löwdin's projections, Ru's d orbitals hold 7.90 electrons, and dxy + dx²−y² − (dxz + dyz)/2 − dz² is +0.23, with z along the axis of Vzz. These counts move charge from anions to cations, so they compare only between sites with like neighbours, and to about 0.03 electron. A positive imbalance makes Vzz more positive, but uneven p orbitals, which aren't counted, often outweigh it.", "The remaining notes are on the crystal's structure and ground state.", "The crystal's relaxation moved far from the starting structure."]}, "run_times": {"this_property": ["r²SCAN single point with electric field gradients, 2 runs (8 atoms): 20 s (1,024 k-points) and 32 s (2,160 k-points) on 16 vCPUs (AMD EPYC).", "r²SCAN single point (8 atoms, 480 k-points): 41 s on 4 vCPUs (AMD EPYC).", "Together these used 17 vCPU-minutes."]}}